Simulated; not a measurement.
{"formula": "La5Si2Sb2", "space_group": "Cmce", "property": "orbital make-up of the electronic states", "method": {"name": "r²SCAN+rVV10, with Löwdin's projections of the states", "program": "our DFT code", "known_error": "In our tests on 61 crystals, our DFT code and VASP agreed within 0.05 eV on a centre and 1 point on a share nine times in ten, but another choice of orbitals often changes a share by 10 to 60% of itself, and typically moves a centre by 0.1 eV, or by 0.3 for an early metal's d and 0.7 for a metal's p."}, "notes": ["Our DFT code projects the states on free atoms' orbitals, made orthogonal by Löwdin's method, and our own script averages over energy, so counts and shares are approximate.", "A shell's centre is the mean energy of the middle 80% of its filled states, over all its element's atoms, and its marks are the means around their 10% and 90% points. Its count includes its share of the bonds, so a formally empty shell has one too.", "Energies are from the Fermi level, and states are counted down to −12 eV, or −17 for La 5d, Si 3p, Sb 5s and Sb 5p. A shell may have gaps between its marks, so its centre is a mean and needn't be a level. Weight in a distant band can pull a mark far out, and the centre too.", "Densities of states are of both spins, and are converged to about 5%, except beside narrow peaks and in dips. Those at the Fermi level are averaged over about 0.1 eV, so beside a steep edge they take in its tail.", "The rest of the states lies in shells that aren't named, such as most elements' outer s, or in no orbital, as between the atoms. Most metals' empty p shells aren't projected on, so their neighbours' counts and shares take in part of that weight.", "The d shell of La is wide enough to take in part of the neighbours' states, so its weight in the filled states and at the Fermi level can be too high.", "The f shell of La is empty in the free atom, so its count is mixed in from other states, and its weight in the filled states and at the Fermi level depends much on the projection.", "These states are calculated without spin–orbit coupling, which would split Sb 5p.", "The remaining notes are on the crystal's structure and ground state.", "r²SCAN+rVV10 can give a metal moments that are too large, or that the real one lacks, and can choose the wrong order."], "values": {"filled_shells": {"La 5d": {"electrons_per_atom": 2.1, "centre_eV": -2.0, "lower_mark_eV": null, "upper_mark_eV": -0.2}, "La 4f": {"electrons_per_atom": 0.1, "centre_eV": -1.59, "lower_mark_eV": -4.2, "upper_mark_eV": -0.2}, "Si 3p": {"electrons_per_atom": 2.9, "centre_eV": -2.02, "lower_mark_eV": -4.0, "upper_mark_eV": -1.0}, "Sb 5s": {"electrons_per_atom": 1.5, "centre_eV": -9.16, "lower_mark_eV": -9.5, "upper_mark_eV": -8.6}, "Sb 5p": {"electrons_per_atom": 3.7, "centre_eV": -2.39, "lower_mark_eV": -3.4, "upper_mark_eV": -1.4}}, "states_at_the_fermi_level_per_eV_per_atom": 0.67, "mean_states_per_eV_per_atom_in_ranges_from_the_fermi_level": {"−1.5 to 0 eV": 0.54, "−0.3 to 0 eV": 0.64, "0 to 0.3 eV": 0.74, "0 to 1.5 eV": 0.91}, "shares_at_the_fermi_level_percent": {"La 5d": 80, "La 4f": 6, "Si 3p": 5, "Sb 5p": 3, "the rest": 5}, "states_at_the_fermi_level_per_eV_per_atom_of_its_element": {"La 5d": 0.96, "La 4f": 0.072, "Si 3p": 0.15, "Sb 5s": 0.01, "Sb 5p": 0.097}}, "structure": {"cell": {"a": 15.954, "b": 8.245, "c": 8.272}, "sites": [["La", "4a", 0, 0, 0], ["La", "16g", 0.1311, 0.1769, 0.3247], ["Si", "8f", 0, 0.1086, 0.6081], ["Sb", "8d", 0.2078, 0, 0]], "relaxed_in": "r²SCAN+rVV10", "starting_structure": "a calculated one from the Alexandria database"}, "ground_state": {"method": "r²SCAN+rVV10", "program": "our DFT code", "energy_above_hull_meV_per_atom": 7, "magnetic_order": "ferromagnetic"}, "notes_on_the_results": {"notes": ["Part of La 5d lies far down, among the s bands, which pull its lower mark down to −6.3 eV, so that isn't given as a value.", "Within 1.5 eV of the Fermi level the density of states, per eV and atom and averaged over about 0.1 eV, is highest (1.63) at the upper end of that range. Within 1.5 eV of the Fermi level it is lowest (0.13) at −0.75 eV."]}, "run_times": {"this_property": ["Our DFT code, r²SCAN+rVV10 single point with density of states (18 atoms, 5×5×5 k-mesh, 648-point k-mesh for the density of states, spin-polarised): 4.1 min on 16 vCPUs (AMD EPYC)."]}}